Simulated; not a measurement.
{"formula": "RbBiO2", "space_group": "C2/c", "property": "dielectric response", "method": {"name": "r²SCAN perturbation theory, at 0 K", "program": "dft", "known_error": "In our tests of r²SCAN on salts of Pb or Bi, without spin–orbit coupling, the static permittivity was typically 17% from the measured one and up to 68% (12 crystals), and no electronic permittivity under 10 was compared with a measurement."}, "notes": ["The indices and the reflectance, at normal incidence, hold well below the gap and above the vibrations, and the polarisability is by Clausius and Mossotti's relation. A single permittivity is a mean over directions, and the single index and the reflectance follow from the mean electronic permittivity. The principal indices are listed lowest first, and the birefringence is their spread.", "Tensors have x along a and y in the plane of a and b, and a Born tensor is that of the atom at its site's listed position, with a row for each direction of the field.", "The listed frequencies are harmonic, at Γ and transverse, with each degenerate set given once. Stability away from Γ wasn't calculated."], "values": {"static_permittivity": 11.6, "electronic_permittivity": 3.71, "ionic_permittivity": 7.86, "refractive_index": 1.93, "principal_refractive_indices": [1.81, 1.83, 2.126], "birefringence": 0.316, "reflectance_below_the_gap": 0.1, "electronic_polarisability_Å3_per_formula_unit": 9.69, "static_permittivity_tensor": [[9.85, 0, -6.48], [0, 6.09, 0], [-6.48, 0, 18.8]], "electronic_permittivity_tensor": [[3.65, 0, -0.57], [0, 3.35, 0], [-0.57, 0, 4.15]], "born_charges_e": [{"site": "Rb", "mean": 1.28, "tensor": [[1.29, 0, 0.19], [0, 1.26, 0], [0.17, 0, 1.29]]}, {"site": "Bi", "mean": 2.91, "tensor": [[2.8, 0, -1.36], [0, 1.8, 0], [-1.38, 0, 4.14]]}, {"site": "O", "mean": -2.1, "tensor": [[-2.05, 0.98, 0.59], [0.46, -1.53, -0.11], [0.6, -0.73, -2.71]]}], "infrared_active_frequencies_cm-1": [80, 88, 103, 148, 225, 281, 361, 461, 553], "permittivity_that_each_adds": [0.08, 0.57, 0.54, 1.58, 4.23, 0.16, 0.03, 0.51, 0.15], "other_optical_frequencies_cm-1": [59, 81, 87, 104, 126, 139, 159, 211, 334, 383, 488, 531], "highest_polar_longitudinal_frequency_cm-1": 593}, "structure": {"cell": {"a": 8.089, "b": 8.503, "c": 5.982, "beta": 123.83}, "sites": [["Rb", "4e", 0, 0.1345, 0.25], ["Bi", "4e", 0, 0.5971, 0.25], ["O", "8f", 0.1818, 0.4403, 0.2149]], "relaxed_in": "r²SCAN", "starting_structure": "a calculated one from the Materials Project"}, "ground_state": {"method": "r²SCAN", "program": "dft", "energy_above_hull_meV_per_atom": 0, "magnetic_order": "none"}, "notes_on_the_results": {"notes": ["Of the 7.86 that the ions add to the mean permittivity, 4.23 comes from the vibration at 225 cm⁻¹ (kinetic energy 91% O) and 1.58 from that at 148 cm⁻¹ (92% O). The lowest vibration that adds 0.1 or more is at 88 cm⁻¹ (74% Rb and 23% Bi), and adds 0.57. The polar vibrations' mean frequency, weighted by what each adds and taken over inverse squares, is 165 cm⁻¹.", "The lowest optical vibration's kinetic energy is 89% Bi, and the highest one's 94% O.", "The structure's symmetry forbids piezoelectricity.", "The remaining notes are on the crystal's structure and ground state.", "Without spin–orbit coupling, a wide gap in r²SCAN of an oxide of Bi is typically within about 10% of the measured edge of absorption."]}, "run_times": {"this_property": ["r²SCAN DFPT Γ-point phonons, permittivity and Born charges with their ground state (8 atoms, 80 k-points, further k-points of its own for the field's response): 23 s on 16 vCPUs (AMD EPYC)."]}}